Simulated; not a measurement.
{"material": "amorphous Si₅₀Al₁₈Sr₁₈Ti₁₄ oxide", "family": "silicate glasses and oxynitrides", "design": {"base": "Si", "second": "Al", "second_percent": 18, "third": "Ti", "third_percent": 14, "fourth": "Sr", "fourth_percent": 18, "nitrogen": 0}, "nominal_atomic_percent": {"Al": 6.59, "O": 63.37, "Si": 18.32, "Sr": 6.59, "Ti": 5.13}, "method": "One cell of this glass, which learned potentials quenched from the melt and DFT then relaxed. One cell's values scatter about the glass's. Springs kept the hot anions from pairing. So fast a quench leaves more disorder than a real glass has, and the composition may really crystallise or unmix. VASP then calculated the cells in r²SCAN+rVV10 at one k-point, without spin. A cell counts as relaxed if no force is over 0.15 eV/Å. A learned potential proposes how the ions follow a strain or a field, and directions in which it slides are pinned. That can leave one cell's modulus a fifth too high. The moduli are Voigt's averages, an upper bound. Neighbours are counted within 1.32 times the cation's usual distance to its three nearest anions, and their means are over the cations. The mean bond length averages each kind of bond's median. The formation energy is from the elements' crystals and molecules, whose runs had their own cutoff and k-meshes, with no correction. The electrons' responses are plain r²SCAN's. The spectrum is of independent electrons on a finer mesh, with the empty bands raised by HSE06's shift. Tauc's line is fitted where α is 30,000 to 200,000 per cm, and no gap is given where it ends well below the cells' lowest transitions. The index is at 633 nm, from ε∞ in a finite field, with that spectrum's dispersion.", "check_against_measurements": {"summary": "Against measurements on dense films and bulk glasses of oxides and oxynitrides, this method's mean error, and its root-mean-square error in a change, were: density 1% low and 5% (45 cases); Young's modulus 18% low and 21% (29 cases); index 1% high and 3% (34 cases); dielectric constant κ 3% low and 37% (76 cases); Tauc gap 13% low and 23% (31 cases, and 1 with no value). Over amorphous materials of all sorts, they were 1% high and 2% for 50 bond lengths, and 1% high and 13% for 53 coordination numbers. No formation energy or thermal conductivity was compared.", "properties": {"density": {"bar": "met", "least_change_taken_as_resolved": "12%"}, "Young's modulus": {"bar": "missed, with an error in a change of 21% (23% among films), against a bar of 11% and 64% for predicting no change", "least_change_taken_as_resolved": "26%"}, "refractive index": {"bar": "missed, with an error in a change of 4.1% among films, against a bar of 3.5% and 19% for predicting no change", "least_change_taken_as_resolved": "7%"}, "dielectric constant κ": {"bar": "missed, with an error in a change of 37% (45% among films), against a bar of 15% and 90% for predicting no change", "least_change_taken_as_resolved": "45%"}, "Tauc gap": {"bar": "missed, with an error in a change of 23%, against a bar of 9% and 39% for predicting no change", "least_change_taken_as_resolved": "26%"}, "mean bond length": {"bar": "missed, with an error in a change of 2.7% among films, against a bar of 2% and 22% for predicting no change", "least_change_taken_as_resolved": "4%"}, "mean coordination number": {"bar": "missed, with an error in a change of 13% (15% among films), against a bar of 10% and 69% for predicting no change", "least_change_taken_as_resolved": "17%"}}}, "atoms_in_the_cell": {"Al": 6, "O": 62, "Si": 18, "Sr": 7, "Ti": 5}, "density_g_per_cm3": 3.192, "youngs_modulus_gpa": 80.246, "mean_coordination": 4.917, "mean_bond_length_angstrom": 2.008, "formation_energy_ev_per_atom": -3.16, "static_dielectric_constant": 8.022, "refractive_index": 1.679, "tauc_gap_ev": 5.135, "bulk_modulus_gpa": 56.383, "shear_modulus_gpa": 31.773, "electronic_dielectric_constant": 2.76, "hse06_gap_between_levels_at_gamma_ev": 4.541, "failures": [], "structure_from_the_learned_potential": {"cubic_cell_side_angstrom": 10.954, "positions_angstrom": {"Al": [[8.237, 7.906, 3.403], [9.698, 10.69, 4.061], [3.142, 1.854, 0.894], [4.345, 3.485, 9.456], [10.764, 8.955, 7.704], [2.732, 8.613, 3.738]], "O": [[8.842, 10.426, 5.634], [7.758, 3.162, 7.158], [5.746, 0.444, 2.633], [9.325, 5.282, 7.346], [9.364, 5.079, 1.018], [3.376, 8.656, 10.528], [8.624, 0.965, 3.404], [0.555, 4.989, 2.523], [2.359, 7.037, 4.469], [0.283, 7.292, 7.591], [3.596, 9.013, 7.72], [8.858, 3.399, 4.436], [1.606, 2.39, 1.681], [9.956, 1.788, 1.33], [7.129, 9.278, 2.976], [9.26, 6.399, 3.295], [8.742, 3.948, 9.569], [6.576, 2.867, 3.26], [3.147, 6.343, 7.135], [0.924, 4.828, 7.752], [5.048, 6.223, 4.784], [4.194, 1.806, 4.089], [9.798, 9.139, 3.11], [3.242, 3.926, 8.149], [7.865, 10.785, 0.998], [2.864, 10.004, 4.822], [0.819, 1.043, 10.515], [9.004, 8.83, 7.684], [9.307, 0.519, 10.158], [10.278, 1.687, 7.057], [0.305, 0.493, 4.334], [5.607, 9.674, 0.644], [4.449, 8.318, 3.296], [6.869, 5.357, 8.177], [4.829, 3.012, 6.235], [7.514, 0.707, 7.953], [5.319, 7.311, 8.994], [2.529, 6.16, 9.535], [2.179, 1.97, 5.719], [5.55, 2.426, 8.839], [10.772, 9.895, 0.809], [7.232, 6.471, 10.605], [4.5, 2.674, 1.667], [8.301, 7.884, 5.186], [5.148, 4.888, 10.148], [4.877, 0.392, 6.997], [3.352, 0.14, 0.867], [10.443, 5.883, 9.67], [1.522, 8.918, 2.566], [10.765, 7.312, 1.406], [7.115, 1.525, 5.408], [7.528, 2.415, 0.519], [4.496, 10.708, 9.461], [0.165, 3.567, 10.668], [2.924, 4.173, 4.791], [0.52, 9.719, 6.332], [6.811, 6.756, 3.069], [2.353, 0.301, 7.663], [0.204, 9.774, 9.168], [6.642, 9.201, 6.739], [3.071, 2.853, 10.444], [4.527, 5.849, 2.163]], "Si": [[5.255, 1.975, 2.88], [10.666, 5.914, 8.057], [5.191, 6.852, 3.21], [7.861, 2.198, 4.097], [8.559, 1.25, 0.531], [8.16, 4.37, 8.121], [6.605, 10.257, 1.833], [4.138, 10.044, 10.932], [6.18, 6.019, 9.538], [0.385, 2.213, 0.639], [9.865, 4.635, 10.512], [0.054, 8.816, 1.984], [8.158, 9.039, 6.308], [10.279, 5.929, 2.155], [2.448, 5.295, 8.161], [3.781, 10.627, 7.961], [3.548, 2.725, 5.297], [10.742, 10.691, 10.366]], "Sr": [[0.374, 2.991, 4.048], [7.661, 5.44, 5.169], [7.087, 9.553, 9.186], [1.277, 2.293, 8.335], [2.578, 5.134, 1.057], [6.74, 4.627, 1.26], [5.402, 10.14, 4.908]], "Ti": [[1.562, 0.009, 5.663], [3.346, 5.901, 5.312], [3.57, 7.709, 8.966], [5.994, 1.913, 7.239], [8.641, 1.254, 6.719]]}}, "structure_relaxed_by_dft": {"cubic_cell_side_angstrom": 10.933, "positions_angstrom": {"Al": [[8.225, 7.887, 3.409], [9.68, 10.664, 4.059], [3.135, 1.849, 0.901], [4.336, 3.476, 9.446], [10.751, 8.933, 7.679], [2.734, 8.628, 3.719]], "O": [[8.811, 10.402, 5.619], [7.742, 3.143, 7.141], [5.746, 0.451, 2.624], [9.297, 5.271, 7.332], [9.343, 5.061, 1.028], [3.358, 8.635, 10.518], [8.603, 0.952, 3.392], [0.557, 4.962, 2.533], [2.359, 7.051, 4.441], [0.294, 7.274, 7.567], [3.59, 8.984, 7.688], [8.855, 3.369, 4.466], [1.603, 2.379, 1.691], [9.927, 1.791, 1.32], [7.129, 9.267, 2.982], [9.237, 6.371, 3.308], [8.722, 3.932, 9.551], [6.571, 2.875, 3.263], [3.138, 6.331, 7.106], [0.922, 4.809, 7.727], [5.035, 6.231, 4.768], [4.192, 1.81, 4.08], [9.784, 9.11, 3.117], [3.252, 3.916, 8.127], [7.844, 10.761, 0.973], [2.869, 10.009, 4.816], [0.823, 1.032, 10.503], [8.993, 8.809, 7.673], [9.289, 0.526, 10.118], [10.294, 1.649, 7.026], [0.304, 0.502, 4.322], [5.594, 9.635, 0.652], [4.446, 8.331, 3.274], [6.836, 5.338, 8.155], [4.84, 3.03, 6.216], [7.506, 0.699, 7.93], [5.3, 7.305, 8.981], [2.522, 6.142, 9.513], [2.189, 1.978, 5.73], [5.54, 2.411, 8.836], [10.705, 9.86, 0.795], [7.233, 6.461, 10.577], [4.495, 2.684, 1.658], [8.267, 7.859, 5.189], [5.134, 4.881, 10.134], [4.861, 0.399, 6.983], [3.352, 0.139, 0.883], [10.417, 5.875, 9.651], [1.525, 8.949, 2.549], [10.752, 7.286, 1.419], [7.088, 1.501, 5.395], [7.491, 2.409, 0.513], [4.484, 10.682, 9.445], [0.172, 3.566, 10.652], [2.924, 4.174, 4.756], [0.515, 9.687, 6.297], [6.798, 6.753, 3.05], [2.339, 0.287, 7.653], [0.222, 9.752, 9.138], [6.616, 9.187, 6.752], [3.055, 2.837, 10.419], [4.513, 5.846, 2.15]], "Si": [[5.253, 1.981, 2.868], [10.645, 5.899, 8.038], [5.178, 6.857, 3.19], [7.846, 2.185, 4.094], [8.536, 1.252, 0.516], [8.133, 4.357, 8.106], [6.597, 10.232, 1.83], [4.131, 10.018, 10.919], [6.163, 6.013, 9.521], [0.387, 2.21, 0.64], [9.844, 4.627, 10.496], [0.052, 8.799, 1.979], [8.13, 9.02, 6.307], [10.259, 5.904, 2.168], [2.447, 5.281, 8.134], [3.772, 10.594, 7.945], [3.55, 2.734, 5.284], [10.72, 10.667, 10.337]], "Sr": [[0.383, 2.986, 4.055], [7.632, 5.42, 5.158], [7.104, 9.543, 9.198], [1.289, 2.284, 8.317], [2.571, 5.112, 1.057], [6.716, 4.632, 1.266], [5.409, 10.141, 4.905]], "Ti": [[1.552, 0.018, 5.657], [3.335, 5.904, 5.288], [3.55, 7.697, 8.955], [5.979, 1.913, 7.23], [8.636, 1.258, 6.704]]}}, "run_times": ["melt and quench on the learned potential PET-MAD-S 1.6 (with VASP's single points, to correct its pressure), 6 runs (96 to 101 atoms): 6,703 to 8,510 s each on 4 vCPUs (AMD EPYC).", "r²SCAN+rVV10 relaxation in VASP, 6 runs (96 to 101 atoms): 393 to 2,791 s each on 16 vCPUs (AMD EPYC, Intel Xeon).", "r²SCAN response to a field in VASP, 3 runs (96 to 101 atoms): 791 to 2,065 s each on 16 vCPUs (AMD EPYC, Intel Xeon).", "r²SCAN+rVV10 force constants in VASP, 3 runs (96 to 101 atoms): 627 to 715 s each on 16 vCPUs (AMD EPYC, Intel Xeon).", "r²SCAN+rVV10 elastic constants in VASP, 5 runs (96 to 101 atoms): 787 to 1,897 s each on 16 vCPUs (AMD EPYC, Intel Xeon).", "HSE06 levels in VASP, 3 runs (96 to 101 atoms): 140 to 168 s each on 16 vCPUs (AMD EPYC).", "r²SCAN optical spectrum in VASP, 3 runs (96 to 101 atoms): 489 to 800 s each on 16 vCPUs (AMD EPYC)."]}